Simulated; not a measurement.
{"formula": "CaGd2Te4", "space_group": "P2/m", "property": "Mössbauer parameters", "of": {"nucleus": "155Gd"}, "method": {"name": "r²SCAN+rVV10", "program": "dft", "known_error": "In our tests its isomer shifts missed 17 measured ones by 0.02 mm/s on average, of a range of 0.7."}, "notes": ["The parameters are for atoms at rest. Velocities are for the γ ray of 86.5 keV. The coupling is eQVzz, for the ground level's tabulated quadrupole moment Q of +1270 mb (Stone, IAEA, INDC(NDS)-0833, 2021). A site's number counts its element's sites in the structure's order.", "The isomer shift is against a source in SmPd₃, from the density at the nucleus by a straight line that is fitted to the measured shifts of 17 sites. Thirteen of those sites are in closely related silicides, and none is in an oxide. In our tests on three metals, Vzz was 0.4 to 1.6 times the measured one.", "Spin–orbit coupling is left out, which can move the gradients at and beside Gd and Te. In our tests it moved some heavy elements' by next to nothing, and Bi's in Bi₂Se₃ by over half.", "The gradients are those of the magnetic state, whose order, uneven filling of the orbitals or slight distortion can give a site a gradient or an asymmetry that the structure's symmetry forbids.", "The remaining notes are on the crystal's structure and ground state.", "Without spin–orbit coupling, a narrow gap in r²SCAN+rVV10 of a compound of Sb, Te, Hg or Tl can be too wide as well as too narrow.", "With spin–orbit coupling a gap in r²SCAN+rVV10 is usually too narrow, so it needn't be nearer the real one than the gap without.", "r²SCAN+rVV10 can choose the wrong magnetic order, or give one to a crystal that really has none."], "caution": "The crystal's structure or ground state is in some doubt; see the notes after the results.", "structure": {"cell": {"a": 7.562, "b": 4.417, "c": 7.663, "beta": 108.24}, "sites": [["Ca", "1a", 0, 0, 0], ["Gd", "1f", 0, 0.5, 0.5], ["Gd", "1g", 0.5, 0, 0.5], ["Te", "2m", 0.2475, 0, 0.7423], ["Te", "2n", 0.2588, 0.5, 0.2505]], "relaxed_in": "r²SCAN+rVV10", "starting_structure": "a calculated one, made by putting other elements into a structure from the Materials Project or the Crystallography Open Database and relaxing it with the learned potential PET-OMat"}, "values": {"sites": {"Gd1": {"isomer_shift_mm_per_s": 0.52, "quadrupole_coupling_mm_per_s": 1.77, "Vzz_1e21_V_per_m2": 4.01, "asymmetry": 0.02, "Vzz_axis": "towards a neighbouring Te"}, "Gd2": {"isomer_shift_mm_per_s": 0.56, "quadrupole_coupling_mm_per_s": -2.94, "Vzz_1e21_V_per_m2": -6.68, "asymmetry": 0.03, "Vzz_axis": "towards a neighbouring Te"}}, "mean_isomer_shift_mm_per_s": 0.54}, "ground_state": {"method": "r²SCAN+rVV10", "program": "dft", "energy_above_hull_meV_per_atom": 20, "magnetic_order": "antiferromagnetic", "kind_of_order_is_decided_in_this_method": false}, "notes_on_the_results": {"notes": ["No hyperfine field is given, since in our tests at Eu and Gd its contact part was 3 to 8 times the whole measured field.", "The remaining notes are on the crystal's structure and ground state.", "Learned potentials relaxed some other structures of this formula and put them higher, and DFT didn't calculate them, so one may still be lower.", "The magnetic order is undecided, since the lowest states are too close to rank with confidence.", "The gap depends on the order: in r²SCAN+rVV10 and on the same k-points, another state, with a net moment of 14.0 μB per formula unit, has a gap that is 0.35 eV narrower."]}, "run_times": {"this_property": ["r²SCAN+rVV10 single point with electric field gradients (14 atoms, 96 k-points, spin-polarised): 1.8 min on 16 vCPUs (AMD EPYC)."]}}